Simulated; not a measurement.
{"formula": "Au3GaAl2", "space_group": "P2_1/m", "property": "electric field gradients and quadrupole couplings", "method": {"name": "r²SCAN", "program": "dft", "known_error": "These runs use's own PAW data, which differ from the ground state's."}, "notes": ["The gradients are for atoms at rest. Vzz is the tensor's principal value of largest size. A coupling is the size of eQVzz/h, for the isotope's tabulated quadrupole moment Q (Stone, IAEA, INDC(NDS)-0833, 2021). A site's number counts its element's sites in the structure's order.", "Spin–orbit coupling is left out, which can move the gradients at and beside Au. In our tests it moved some heavy elements' by next to nothing, and Bi's in Bi₂Se₃ by over half."], "caution": "Some of these results are doubtful; see the notes after them.", "structure": {"cell": {"a": 6.333, "b": 3.385, "c": 9.809, "beta": 100.6}, "sites": [["Au", "2e", 0.0863, 0.25, 0.1567], ["Au", "2e", 0.2949, 0.25, 0.825], ["Au", "2e", 0.3184, 0.25, 0.515], ["Ga", "2e", 0.9607, 0.25, 0.6197], ["Al", "2e", 0.4775, 0.25, 0.2868], ["Al", "2e", 0.6903, 0.25, 0.9639]], "relaxed_in": "r²SCAN", "starting_structure": "a calculated one from the Alexandria database"}, "values": {"sites": {"Au1": {"Vzz_1e21_V_per_m2": -22.8, "asymmetry": 0.12, "Vzz_axis": "at 35° to its shortest bond (to Al)", "isotope": "197Au", "quadrupole_coupling_size_MHz": 302, "highest_NQR_line_MHz": 151}, "Au2": {"Vzz_1e21_V_per_m2": -14.9, "asymmetry": 0.75, "Vzz_axis": "towards a neighbouring Ga", "isotope": "197Au", "quadrupole_coupling_size_MHz": 197, "highest_NQR_line_MHz": 108}, "Au3": {"Vzz_1e21_V_per_m2": -13.5, "asymmetry": 0.91, "Vzz_axis": "at 49° to its shortest bond (to Ga)", "isotope": "197Au", "quadrupole_coupling_size_MHz": 178, "highest_NQR_line_MHz": 101}, "Ga": {"Vzz_1e21_V_per_m2": -6.69, "asymmetry": 0.25, "isotope": "69Ga", "quadrupole_coupling_size_MHz": 27.7, "highest_NQR_line_MHz": 14.0}, "Al1": {"Vzz_1e21_V_per_m2": 1.31, "asymmetry": 0.23, "isotope": "27Al", "quadrupole_coupling_size_MHz": 4.65, "highest_NQR_line_MHz": 1.38}, "Al2": {"Vzz_1e21_V_per_m2": 1.04, "asymmetry": 0.64, "isotope": "27Al", "quadrupole_coupling_size_MHz": 3.68, "highest_NQR_line_MHz": 1.03}}}, "ground_state": {"method": "r²SCAN", "program": "dft", "energy_above_hull_meV_per_atom": 7, "magnetic_order": "none"}, "notes_on_the_results": {"notes": ["By Löwdin's projections in the DFT code, Au1's d orbitals hold 9.60 electrons, and dxy + dx²−y² − (dxz + dyz)/2 − dz² is +0.05, with z along the axis of Vzz; Au2's d orbitals hold 9.56 electrons, and dxy + dx²−y² − (dxz + dyz)/2 − dz² is +0.03, with z along the axis of Vzz; Au3's d orbitals hold 9.57 electrons, and dxy + dx²−y² − (dxz + dyz)/2 − dz² is +0.02, with z along the axis of Vzz. These counts move charge from anions to cations, so they compare only between sites with like neighbours, and to about 0.03 electron. A positive imbalance makes Vzz more positive, but uneven p orbitals, which aren't counted, often outweigh it.", "The gradient at Au1, Au2 and Au3 is less sure than the known error says. Those of linear gold(I) were 11 to 38% too small, and those of square-planar gold(III) up to 1.9 mm/s off, most of all where the measured one is near zero.", "At Ga, Al1 and Al2, a coarser mesh of k-points may change the gradient by up to a quarter, or by 0.04 × 10²¹ V/m² where it is small.", "Where the asymmetry is near 1, Vzz's sign and axis say little."]}, "run_times": {"this_property": ["r²SCAN single point with electric field gradients (12 atoms, 910 k-points): 97 s on 4 vCPUs (Intel Xeon).", "r²SCAN single point with electric field gradients on a coarser k-mesh as a check (12 atoms, 432 k-points): 2.2 min on 4 vCPUs (Intel Xeon).", "r²SCAN single point (12 atoms, 432 k-points): 18 s on 16 vCPUs (AMD EPYC).", "Together these used 20 vCPU-minutes."]}}